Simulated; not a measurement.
{"formula": "Au4GaAl", "space_group": "P2_1/c", "property": "orbital make-up of the electronic states", "method": {"name": "r²SCAN, with Löwdin's projections of the states", "program": "our DFT code", "known_error": "In our tests on 61 crystals, our DFT code and VASP agreed within 0.05 eV on a centre and 1 point on a share nine times in ten, but another choice of orbitals often changes a share by 10 to 60% of itself, and typically moves a centre by 0.1 eV, or by 0.3 for an early metal's d and 0.7 for a metal's p."}, "notes": ["Our DFT code projects the states on free atoms' orbitals, made orthogonal by Löwdin's method, and our own script averages over energy, so counts and shares are approximate.", "A shell's centre is the mean energy of the middle 80% of its filled states, over all its element's atoms, and its marks are the means around their 10% and 90% points. Its count includes its share of the bonds, so a formally empty shell has one too.", "Energies are from the Fermi level, and states are counted down to −12 eV, or −17 for Ga 4s, Ga 4p and Al 3p. A shell may have gaps between its marks, so its centre is a mean and needn't be a level. Weight in a distant band can pull a mark far out, and the centre too.", "Densities of states are of both spins, and are converged to about 5%, except beside narrow peaks and in dips. Those at the Fermi level are averaged over about 0.1 eV, so beside a steep edge they take in its tail.", "The rest of the states lies in shells that aren't named, such as most elements' outer s, or in no orbital, as between the atoms. Most metals' empty p shells aren't projected on, so their neighbours' counts and shares take in part of that weight.", "These states are calculated without spin–orbit coupling, which would split Au 5d."], "structure": {"cell": {"a": 6.232, "b": 7.36, "c": 4.822, "beta": 107.69}, "sites": [["Au", "4e", 0.1576, 0.1539, 0.621], ["Au", "4e", 0.3523, 0.6547, 0.9105], ["Ga", "2a", 0, 0, 0], ["Al", "2b", 0.5, 0, 0]], "relaxed_in": "r²SCAN", "starting_structure": "a calculated one from the Alexandria database"}, "values": {"filled_shells": {"Au 5d": {"electrons_per_atom": 9.7, "centre_eV": -4.89, "lower_mark_eV": -6.6, "upper_mark_eV": -3.1}, "Ga 4s": {"electrons_per_atom": 1.4, "centre_eV": -6.72, "lower_mark_eV": -9.6, "upper_mark_eV": -1.2}, "Ga 4p": {"electrons_per_atom": 2.4, "centre_eV": -4.13, "lower_mark_eV": -7.7, "upper_mark_eV": -0.6}, "Al 3p": {"electrons_per_atom": 2.4, "centre_eV": -4.35, "lower_mark_eV": -8.0, "upper_mark_eV": -0.7}}, "states_at_the_fermi_level_per_eV_per_atom": 0.29, "mean_states_per_eV_per_atom_in_ranges_from_the_fermi_level": {"−1.5 to 0 eV": 0.32, "−0.3 to 0 eV": 0.29, "0 to 0.3 eV": 0.28, "0 to 1.5 eV": 0.26}, "shares_at_the_fermi_level_percent": {"Ga 4p": 21, "Al 3p": 21, "Au 5d": 19, "Ga 4s": 6, "the rest": 33}, "states_at_the_fermi_level_per_eV_per_atom_of_its_element": {"Au 5d": 0.082, "Ga 4s": 0.1, "Ga 4p": 0.37, "Al 3p": 0.36}}, "ground_state": {"method": "r²SCAN", "program": "our DFT code", "energy_above_hull_meV_per_atom": 65, "magnetic_order": "none"}, "notes_on_the_results": {"notes": ["Within 1.5 eV of the Fermi level the density of states, per eV and atom and averaged over about 0.1 eV, is highest (0.37) at −1.35 eV. Within 1.5 eV of the Fermi level it is lowest (0.23) at +0.90 eV."]}, "run_times": {"this_property": ["Our DFT code, r²SCAN single point with density of states (12 atoms, 240 k-points, 1,386-point k-mesh for the density of states): 67 s on 16 vCPUs (Intel Xeon)."]}}